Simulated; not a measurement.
{"formula": "InAsS3", "space_group": "Pnma", "property": "point defect", "of": {"defect": "S vacancy", "site": ["S", "4c", 0.3162, 0.25, 0.2001]}, "method": {"name": "r²SCAN+rVV10 supercell at one k-point, searched from several starting structures in PBEsol, corrected for its size, and set against HSE06's band edges", "program": "VASP 6.6.1, with our DFT code for the band edges and the permittivity, and pydefect 0.10.1 for the correction", "known_error": "Seven anion vacancies' levels were 0.6 eV from measured ones on average; formation energies were 0.5 eV off for Schottky and Frenkel pairs, nearly all in halides, and a like calculation of neutral oxygen vacancies was 0.8 eV off."}, "notes": ["The remaining notes are on the crystal's structure and ground state.", "The gap in r²SCAN+rVV10 is typically 20 to 30% too narrow, by our tests."], "caution": "Some of these results are doubtful; see the notes after them.", "structure": {"cell": {"a": 9.501, "b": 3.68, "c": 13.216}, "sites": [["In", "4c", 0.1467, 0.25, 0.0414], ["As", "4c", 0.0479, 0.25, 0.634], ["S", "4c", 0.0011, 0.25, 0.8794], ["S", "4c", 0.1583, 0.25, 0.4807], ["S", "4c", 0.3162, 0.25, 0.2001]], "relaxed_in": "r²SCAN+rVV10", "starting_structure": "a guess, made by putting other elements into another crystal's structure, and relaxing or resizing it with learned potentials"}, "values": {"host_band_gap_eV": 1.66, "stable_charges": null, "transition_levels": [{"charges": "+2/+1", "above_valence_band_eV": null, "below_conduction_band_eV": null}], "formation_energy_with_fermi_level_at_valence_band_top_eV": {"+2": -1.2, "+1": null}, "formation_energy_with_fermi_level_in_mid_gap_eV": 0.46, "growth_for_these_energies": {"favours_the_defect": "most", "chemical_potentials_from_elements_at_0_K_eV": {"S": -0.21}, "in_equilibrium_with": ["the phases into which the crystal would decompose, in its place", "solid As₂S₃ from the Materials Project", "solid As₄S₄ from the Materials Project"]}, "opposite_growth": {"chemical_potentials_from_elements_at_0_K_eV": {"S": 0.0}, "in_equilibrium_with": ["the phases into which the crystal would decompose, in its place", "elemental S"], "adds_to_formation_energy_eV": 0.21}}, "ground_state": {"method": "r²SCAN+rVV10", "program": "our DFT code", "energy_above_hull_meV_per_atom": 43, "magnetic_order": "none"}, "notes_on_the_results": {"notes": ["Charges from +2 to 0 were calculated, in a supercell of 60 atoms whose images lie 9.5 Å apart. There, at one mean-value k-point, away from Γ, VASP relaxed ten defect structures with PBEsol, and then, with r²SCAN+rVV10, the best at each charge that the defect held. A relaxation stops, often at its first step in the second functional, once it is predicted to gain under 4 meV more in the first or 8 meV in the second, and that gain is counted. One that runs out of steps may have up to 50 meV left. The size correction (after Kumagai and Oba) uses a static permittivity of 12 to 30 by axis. Of three sites it is on the one that is lowest at a charge of +2, by 0.15 and 0.27 eV in PBEsol. Its other charges were started only there, and on another site its levels may differ.", "Aligned by the mean electrostatic potential, HSE06's valence-band top lies 0.32 eV below r²SCAN+rVV10's, and its conduction-band bottom 0.24 eV above r²SCAN+rVV10's, whose gap is 1.10 eV with the supercell's settings. Unless it is said below, a deep level stays put while those edges move, so its depth changes by that edge's shift.", "The level (+2/+1) isn't settled: at a charge of +1, the search for a trapped electron found only one that has at most a quarter of its orbital on any one atom, and whose depth this method can't give. Whatever that state's energy, the charges +2 and 0 cross 1.08 eV above the valence-band top and 0.58 eV below the conduction-band bottom.", "At a charge of +2, its 2 nearest As (at first 2.41 Å away) move about 0.6 Å outwards, and its nearest In (at first 2.64 Å away) moves about 0.05 Å outwards. At a charge of 0, its 2 nearest As (at first 2.41 Å away) move by up to 0.7 Å outwards and 0.3 Å inwards, and its nearest In (at first 2.64 Å away) moves about 0.5 Å inwards.", "These energies put the crystal 43 meV per atom above its competing phases of other formulas, so it is taken as level with them, which narrows the chemical potentials' range or fixes them.", "No run was made at a negative charge, since the search stops where PBEsol shows no level of the defect's own for more electrons, so such a state isn't ruled out.", "These further numbers aren't settled. A state at a charge of +1 isn't counted, since a carrier might trap itself more deeply. If it is counted, then by r²SCAN+rVV10's own states, at +2, +1 and 0, the metastable (+2/+1) lies 0.27 eV below the conduction-band bottom. At a charge of +1 the search for a trapped electron found one that is bound by 0.27 eV, but only 24% of it lies on its leading atom. The distortion that traps the electron costs 0.44 eV, so that its light would peak at 0.96 eV.", "Whether a charge more negative than +1 is stable isn't known, since that turns on an energy that this method can't give.", "These numbers aren't settled, and are only for information. The charges that came out stable are +2 and 0. With the Fermi level at the valence-band top, the formation energy came out at 0.38 eV or less at a charge of +1 and 0.96 eV at 0. A bound isn't a run's energy, but that of the next charge with a weakly bound carrier added. Counted from the valence-band top, the runs put the level (+2/0) at 1.08 eV.", "With the Fermi level less than 0.60 eV above the valence-band top its energy is below zero, so it would form until it had pushed the Fermi level back.", "The remaining notes are on the crystal's structure and ground state.", "An estimate puts this formula's other structure higher. It rests on a stored DFT result in our DFT code's r²SCAN, shifted by a fit to the scale of our DFT code's r²SCAN+rVV10. Only the shift depends on a structure that a learned potential relaxed."]}, "run_times": {"this_property": ["Our DFT code, r²SCAN single point, 2 runs (20 atoms): 17 s (20 k-points) and 25 s (84 k-points) on 4 vCPUs (AMD EPYC).", "Our DFT code, r²SCAN single point with band energies (20 atoms, 20 k-points, bands at 68 k-points): 10 s on 16 vCPUs (AMD EPYC).", "Our DFT code, r²SCAN single point with band energies, 3 runs (20 atoms, 20 k-points): from 14 s (bands at 7 k-points) to 28 s (bands at 18 k-points) on 4 vCPUs (AMD EPYC), summing to 58 s.", "Our DFT code, HSE06 single point with band energies (20 atoms, 32 k-points, bands at 3 k-points): 3.2 min on 32 vCPUs (Intel Xeon).", "Our DFT code, r²SCAN single point with band energies (20 atoms, 48 k-points, bands at 4 k-points): 23 s on 4 vCPUs (Intel Xeon).", "Our DFT code, r²SCAN DFPT Γ-point phonons, permittivity and Born charges with their ground state (20 atoms, 60 k-points, further k-points of its own for the field's response): 4.6 min on 16 vCPUs (Intel Xeon).", "pydefect, finite-size charge corrections, 12 runs: 2 to 4 s each on 4 vCPUs (AMD EPYC), summing to 33 s.", "Its runs, timed or not, include those on the perfect crystal, and any on an element, but not those behind its hull of competing phases."]}}